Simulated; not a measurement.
{"formula": "Tl5CrBr8", "space_group": "Cmmm", "property": "relaxed structure and formation energy", "method": {"name": "r²SCAN+U+rVV10 (U = 1 eV on Cr)", "program": "our DFT code", "known_error": "On oxides and halides with a U in our tests, it missed measured formation enthalpies by 0.03 eV per atom and volumes by 2% on average. Its competing phases and elements may have used any of our builds. Put on one zero, their energies agreed within 0.13 meV per atom in nine of ten, but about one magnetic run in fifty ended in another state."}, "notes": ["A learned potential took the relaxation's first steps, and DFT finished it. No distortion of lower symmetry was looked for, except any that an order of spins or orbitals brings, so the crystal may be unstable against one.", "The values with spin–orbit coupling rest on a further run, with no atom moved and the spins started along c. All the others leave it out. In our tests on six compounds, our DFT code and VASP differed by 0.01 eV per atom on average in the coupling's effect on the formation energy.", "The hull is built from a list of measured and predicted phases of these elements, in the same method. Most of those were relaxed by a learned potential and then loosely by DFT, which in a few left the potential's cell as it was.", "The energies of the metals with a U, and of O₂, F₂ and Cl₂, each have a shift that is fitted to measured formation enthalpies.", "A label such as Tl1 counts that element's sites, in the structure's order.", "The formation energy is relative to hcp Tl, Cr's fitted energy and solid Br₂.", "Our list of phases has no other structure of this formula, so none was compared.", "Its gap is called direct or indirect in the zone of the magnetic cell, which is twice as large as the crystal's primitive cell and folds its bands.", "In our tests on five chlorides and bromides, the gap in r²SCAN with a U was up to 1.5 eV too narrow.", "r²SCAN+U+rVV10 can choose the wrong magnetic order, or give one to a crystal that really has none."], "values": {"formation_energy_eV_per_atom": -0.896, "energy_above_hull_meV_per_atom": 76, "band_gap_eV": 1.42, "gap_is_direct": false, "least_direct_gap_eV": 1.43, "density_g_per_cm3": 5.28, "volume_Å3_per_atom": 38.47, "magnetic_order": "antiferromagnetic", "kind_of_order_is_decided_in_this_method": true, "net_moment_μB_per_formula_unit": 0.0, "formation_energy_with_spin_orbit_eV_per_atom": -0.834, "band_gap_with_spin_orbit_eV": 1.39, "dimensions_of_bonding": 3, "is_polar": false, "nearest_neighbours_Å": {"Cr–Br": 2.54, "Tl–Br": 3.22}, "neighbours": {"Tl1": "6 Br (2 at 3.34 and 4 at 3.35 Å)", "Tl2": "6 Br (2 at 3.22, 2 at 3.28 and 2 at 3.33 Å) [TlBr₆ octahedron, angles 66 to 100°]", "Cr": "6 Br at 2.54 Å [CrBr₆ octahedron]", "Br1": "5 Tl (4 at 3.22 and 1 at 3.34 Å)", "Br2": "1 Cr at 2.54 Å and 4 Tl at 3.33 Å", "Br3": "1 Cr at 2.54 Å and 3 Tl (2 at 3.28 and 1 at 3.35 Å)"}, "lowest_mixture_of_other_formulas": [{"formula": "TlBr", "space_group": "Pm-3m", "share_of_atoms": 0.5, "formation_energy_eV_per_atom": -0.954, "structure_is_from": "the Materials Project"}, {"formula": "Tl3Cr2Br9", "space_group": "P6_3/m", "share_of_atoms": 0.5, "formation_energy_eV_per_atom": -0.99, "structure_is_by_analogy": true}], "energy_above_that_mixture_meV_per_atom": 76}, "structure": {"cell": {"a": 9.174, "b": 12.782, "c": 9.185}, "sites": [["Tl", "2a", 0, 0, 0], ["Tl", "8m", 0.25, 0.25, 0.2463], ["Cr", "2d", 0, 0, 0.5], ["Br", "4i", 0, 0.2615, 0], ["Br", "4j", 0, 0.1989, 0.5], ["Br", "8o", 0.1976, 0, 0.3066]], "relaxed_in": "r²SCAN+U+rVV10 (U = 1 eV on Cr)", "before_relaxation": {"source": "a calculated one, made by putting other elements into a structure from the Materials Project or the Crystallography Open Database and relaxing it with the learned potential PET-OMat", "space_group": "Cmmm", "cell": {"a": 9.287, "b": 13.16, "c": 9.436}, "sites": [["Tl", "2a", 0, 0, 0], ["Tl", "8m", 0.25, 0.25, 0.2467], ["Cr", "2d", 0, 0, 0.5], ["Br", "4i", 0, 0.2543, 0], ["Br", "4j", 0, 0.1939, 0.5], ["Br", "8o", 0.1953, 0, 0.31]]}}, "notes_on_the_results": {"notes": ["Through its 6 Br, Tl1 shares edges with 8 Tl and 2 Cr. Through its 6 Br, Tl2 shares edges with 6 Tl and 2 Cr, and corners with 6 Tl (Tl–Br–Tl 154 to 175°). Through its 6 Br, Cr shares edges with 10 Tl.", "The spins lie 7.9 Å or more apart and hardly couple, so they would be paramagnetic at all but the lowest temperatures.", "Occupations of the d shells' natural orbitals, out of 1 for each spin, with U = 1 eV on Cr: Cr, majority 0.99 × 3, 0.42, 0.41 and minority 0.25, 0.24, 0.08 × 3."]}, "run_times": {"relaxation_and_ground_state": ["Our DFT code, r²SCAN+U+rVV10 single point, 6 runs (14 atoms): from 11 s (16 k-points, light settings) to 35 s (32 k-points, spin-polarised, light settings) on 4 vCPUs (Intel Xeon), summing to 2.2 min.", "Our DFT code, r²SCAN+U+rVV10 single point, 5 runs (28 atoms, spin-polarised, light settings): from 5 s (8 k-points) to 10 s (18 k-points) on 16 vCPUs (AMD EPYC), summing to 33 s.", "Our DFT code, r²SCAN+U+rVV10 relaxation, 4 runs (spin-polarised): from 11 s (14 atoms, 72 k-points, 2 steps) to 29 s (28 atoms, 32 k-points, 2 steps) on 16 vCPUs (Intel Xeon), summing to 73 s.", "Our DFT code, r²SCAN+U+rVV10 single point with band energies, 3 runs (28 atoms, spin-polarised): from 13 s (16 k-points, bands at 9 k-points) to 39 s (32 k-points, bands at 37 k-points) on 16 vCPUs (AMD EPYC), summing to 66 s.", "Our DFT code, r²SCAN+U+rVV10+SOC single point with band energies (28 atoms, 16 k-points, bands at 9 k-points): 38 s on 16 vCPUs (AMD EPYC).", "Together these used 65 vCPU-minutes."]}}